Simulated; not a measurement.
{"title": "Diffusion of Au through TiN, by N vacancies", "series": ["Au in conducting nitrides, on a non-metal's site", "Guests in TiN, on the N site"], "method": "Plane-wave PAW DFT in our DFT code, in a neutral periodic cell of the ideal crystal, of fixed size, at 0 K, with no zero-point energy or spin–orbit coupling. The learned potential PET-OMat-S 1.0 proposed starting structures, and gives none of the values. r²SCAN relaxed them with quicker settings: a 2×2×2 k-mesh, a smearing of 0.2 eV, coarser grids, larger cores for a host's late metals, and plane waves that fade out around 390 eV. r²SCAN's energies are single points at those structures, on a 6×6×6 mesh (interpolated from a coarser one) with that cutoff at 510 eV and a search for lower electronic and magnetic states, and are extrapolated from a smearing of 0.1 eV to none. PBEsol, RPBE and optB86b-vdW gave single points on the coarse mesh, with spin only where r²SCAN has moments and with those structures stretched to each one's own lattice, and take r²SCAN's correction for the mesh.", "search": "The potential found 4 forms and tried 28 paths between them. r²SCAN then made 4 relaxations, screened the saddles that could matter by single points, and made 3 climbing-image elastic bands, from bent starts. No saddle's vibrations were calculated. The search allows one vacancy, within 5.4 Å of the guest, and at most one host atom on a wrong site, so it leaves out clusters of vacancies. This is diffusion through the perfect lattice, while in a real film grain boundaries are often much faster.", "definitions": "The migration barrier is the highest saddle of the lowest path found on which the guest can travel without end, over the defect's lowest form. The pair has to travel as a whole, so the vacancy must also get round the guest, or leave it and come back. A binding energy is positive where the two attract. The activation energies are the highest saddle over the lone guest on its site, with and without the cost of making the vacancy, and hold at low temperature while few guests are paired. But where a vacancy costs less than the binding energy, most guests on these sites are paired in equilibrium, so the one with equilibrium vacancies counts from the pair, and equals the migration barrier. Clusters aren't allowed for. A guest that prefers another sort of site has to pay that difference too. A removed host atom goes to a reservoir at either of two limits. Each is where the host meets that pure element (hexagonal close-packed Ti; N₂ gas) or, if that comes first, where the other element's vacancies cost nothing. Each method has its own limits, which are named as in r²SCAN. These are outer bounds, which ignore antisites, the host's other compounds and any that the guest would form. A relaxation volume is by how much the defect would swell a free crystal, and directions are on the conventional cell's three axes.", "known_errors": "Against measurements, the main method's activation energies with equilibrium vacancies, taken at a pure element's chemical potential or midway between the two and not at these records' narrower limits, were 51% off on average (2.25 eV, and at worst 101% too high, for Mo in MoSi₂) for 10 cases in TiC, ZrC, NbC, NiAl, MoSi₂, TiSi₂, CoSi₂ and TiN, and 9 were too high. That misses our mark for the values. The other functionals erred alike. The cell's size and the search's limits explain a part. The rest, which wasn't tested, is probably that real samples are off stoichiometry, and diffuse by clusters of defects or along boundaries. So diffusion in a real film may be many decades faster. The barrier wasn't checked apart from the other terms. In tests, a final mesh 1.6 times as dense moved 9 barriers by 0.01 eV on average (0.4% of their size, and 0.03 eV at most), and 21 vacancies' formation energies by 0.03 eV on average (1.4% of their size, and 0.13 eV at most). Cells of twice the size moved 14 barriers by 0.09 eV on average (3.0% of their size, and 0.39 eV at most), and 12 vacancies' formation energies by 0.07 eV on average (2.3% of their size, and 0.29 eV at most). VASP in our DFT code's place moved 7 barriers by 0.01 eV on average (0.3% of their size, and 0.02 eV at most), and 4 vacancies' formation energies by 0.01 eV on average (0.3% of their size, and 0.02 eV at most). The search can miss a lower path or form. Of 53 routes that a test searched again, twice as hard and with other potentials, 4 ended with a saddle or a resting form over 0.1 eV lower, and 2 with one that much higher, by up to 23% of the barrier. Binding energies are less sure in proportion. The denser mesh moved 7 of them by 0.03 eV on average (9% of their size, and 0.06 eV at most), and the larger cells moved 10 by 0.04 eV (10%, and 0.14 eV at most).", "host": {"name": "TiN", "structure": "rock salt", "space_group": "Fm-3m (225)", "r²SCAN lattice constants, Å": [4.232, 4.232, 4.232], "r²SCAN bulk modulus, GPa": 296, "supercell": "128 sites, at least 11.97 Å from their images", "formation energy, eV per atom": {"r²SCAN": -1.95, "PBEsol": -1.93, "RPBE": -1.52, "optB86b-vdW": -1.94}, "r²SCAN mean Bader charges, e": {"Ti": 1.83, "N": -1.83}, "r²SCAN chemical potentials, in eV from the pure elements'": {"Ti-rich (where N vacancies cost nothing)": {"Ti": -0.89, "N": -3.01}, "N-rich (where Ti vacancies cost nothing)": {"Ti": -3.11, "N": -0.8}}}, "values": {"migration barrier, eV": {"r²SCAN": 3.51, "PBEsol": 3.49, "RPBE": 3.09, "optB86b-vdW": 3.44}, "vacancy's formation energy, eV": {"against pure N": {"r²SCAN": 3.01, "PBEsol": 2.77, "RPBE": 2.05, "optB86b-vdW": 2.93}, "Ti-rich (where N vacancies cost nothing)": {"r²SCAN": 0.0, "PBEsol": 0.0, "RPBE": 0.0, "optB86b-vdW": 0.0}, "N-rich (where Ti vacancies cost nothing)": {"r²SCAN": 2.22, "PBEsol": 2.54, "RPBE": 1.76, "optB86b-vdW": 2.52}}, "activation energy with equilibrium vacancies, eV": {"Ti-rich (where N vacancies cost nothing)": {"r²SCAN": 3.51, "PBEsol": 3.49, "RPBE": 3.09, "optB86b-vdW": 3.44}, "N-rich (where Ti vacancies cost nothing)": {"r²SCAN": 5.68, "PBEsol": 5.98, "RPBE": 4.82, "optB86b-vdW": 5.92}}, "binding energy of the lowest pair, eV": {"r²SCAN": 0.04, "PBEsol": 0.05, "RPBE": 0.04, "optB86b-vdW": 0.04}, "activation energy at a fixed concentration of vacancies, eV": {"r²SCAN": 3.47, "PBEsol": 3.44, "RPBE": 3.05, "optB86b-vdW": 3.4}, "r²SCAN binding energy of a pair 5.18 Å apart, eV": 0.04, "the path's highest hop that moves the guest": {"in which": "the guest moves 2.71 Å", "its top over the lowest pair, eV": {"r²SCAN": 2.25, "PBEsol": 2.27, "RPBE": 2.05, "optB86b-vdW": 2.29}}, "directions": "That barrier is for travel in all three dimensions.", "agreement": "r²SCAN, PBEsol, RPBE and optB86b-vdW put the migration barrier from 3.09 to 3.51 eV, a spread of 12% of r²SCAN's value."}, "rates": {"about": "Each is log₁₀ of a rate in s⁻¹, as ν exp(−E/kT) with that functional's energy. ν is 12 THz, the frequency in a sine-shaped well of the limiting hop's r²SCAN height, length and mass. That leaves out the entropy and the number of equivalent hops, which can add two or more decades, and an error of 0.1 eV is 0.75 decades at 400 °C.", "one pair's passages over the highest saddle": {"100 °C": {"r²SCAN": -34.4, "PBEsol": -34.1, "RPBE": -28.7, "optB86b-vdW": -33.4}, "400 °C": {"r²SCAN": -13.2, "PBEsol": -13.1, "RPBE": -10.1, "optB86b-vdW": -12.7}, "800 °C": {"r²SCAN": -3.4, "PBEsol": -3.3, "RPBE": -1.5, "optB86b-vdW": -3.1}}}, "the lowest form, in r²SCAN": {"form": "The guest is on a site of N, 0.01 Å from its centre. Empty site: N (5.2 Å from the guest).", "guest's nearest atoms' distances, Å": {"Ti": [2.39, 2.39, 2.4, 2.4, 2.4, 2.4], "N": [3.01, 3.01, 3.01, 3.01, 3.01, 3.02, 3.02, 3.02, 3.02, 3.02, 3.02, 3.02]}, "guest's moment, μB": 0.0, "relaxation volume, Å³": 16.9, "atoms around the guest (x y z from it, Å)": "Ti -2.39 0.00 0.00; Ti 0.00 -2.39 0.00; Ti 0.02 0.02 -2.40; Ti 0.00 2.40 0.00; Ti 2.40 0.00 0.01; Ti 0.03 0.03 2.40; N -2.12 -2.13 0.00; N -2.13 0.01 2.13; N 0.01 -2.13 2.13; N -2.13 0.00 -2.13; N 0.00 -2.13 -2.13; N -2.13 2.14 0.00; N 2.14 -2.13 0.00; N 2.14 2.14 -0.01; N 0.01 2.14 2.14; N 2.14 0.01 2.14; N 0.00 2.14 -2.13; N 2.14 0.00 -2.13"}, "the highest saddle, in r²SCAN": {"on a hop in which": "an atom of N moves 2.96 Å", "that atom's nearest atoms' distances, Å": {"Ti": [1.81, 1.82, 2.04, 2.28]}, "guest's nearest atoms' distances, Å": {"Ti": [2.36, 2.36, 2.4, 2.4, 2.45, 2.48], "N": [2.94, 2.94, 2.96, 2.96, 2.99, 3.07]}, "guest's Bader charge, e": -1.16, "guest's Bader volume, Å³": 19.3, "guest's moment, μB": 0.0, "relaxation volume, Å³": 23.3, "atoms around the guest (x y z from it, Å)": "Ti -0.06 0.03 2.36; Ti 2.34 -0.01 -0.30; Ti -0.10 -2.39 -0.14; Ti -0.13 2.39 -0.18; Ti -2.44 -0.01 -0.14; Ti -0.14 0.00 -2.48; N -0.17 2.21 1.93; N -0.08 -2.13 2.02; N 2.04 2.13 -0.21; N 2.05 -2.13 -0.14; N -2.21 0.00 2.01; N 2.05 -0.01 -2.28; N -2.21 -2.14 -0.13; N -2.23 2.13 -0.13; N -0.11 2.12 -2.28; N -0.10 -2.15 -2.26; N -2.22 -0.01 -2.25"}, "path": {"about": "Energies here are r²SCAN's with the quicker settings, over form A, which is the lowest with the final ones. These hops can be repeated without end, and each round advances the guest by 1.5 Å along [1 -1 0] on average.", "forms": {"A": {"energy, eV": 0.0, "form": "The guest is on a site of N, 0.01 Å from its centre. Empty site: N (5.2 Å from the guest)."}, "B": {"energy, eV": 0.03, "form": "The guest is on a site of N, 0.14 Å from its centre. Empty site: N (2.9 Å from the guest)."}}, "hops": [{"from": "A", "to": "B", "in which": "an atom of N moves 2.96 Å", "top, eV": 3.52}, {"from": "B", "to": "B", "in which": "the guest moves 2.71 Å", "top, eV": 2.27}, {"from": "B", "to": "A", "in which": "an atom of N moves 2.96 Å", "top, eV": 3.52}]}, "run_times": ["r²SCAN relaxation of the perfect supercell, in our DFT code (128 atoms): 56 s on 16 vCPUs (AMD EPYC).", "r²SCAN single points at the full cutoff, on the fine mesh with a search for lower electronic states, and on the coarse mesh, in our DFT code, 8 runs (127 to 128 atoms): 344 to 2,792 s each on 32 vCPUs (AMD EPYC, Intel Xeon).", "single points in PBEsol, RPBE, optB86b-vdW, in our DFT code, 4 runs (127 to 128 atoms): 116 to 752 s each on 8 vCPUs (AMD EPYC, Intel Xeon).", "relaxations of a reference crystal or molecule in each functional, in our DFT code, 8 runs (1 to 2 atoms): 6 to 22 s each on 8 vCPUs (AMD EPYC, Intel Xeon).", "a search for forms and paths with the learned potential PET-OMat-S 1.0, which only proposes structures (127 atoms): 376 s on 8 vCPUs (Intel Xeon).", "a stretch of the search for the lowest path, which is many r²SCAN relaxations and elastic bands, in our DFT code (127 atoms): 1,169 s on 16 vCPUs (Intel Xeon).", "a search for single sites' forms with the learned potential PET-OMat-S 1.0, which only proposes structures, 2 runs (127 to 128 atoms): 44 to 340 s each on 4 vCPUs (AMD EPYC).", "r²SCAN relaxations of one site, in our DFT code, 2 runs (127 to 128 atoms): 56 to 62 s each on 8 vCPUs (AMD EPYC)."]}